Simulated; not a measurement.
{"material": "In(101) on LiGaO₂(100) (β-NaFeO₂ structure)", "family": "metal films on oxides and halides", "design": {"metal": "In(101)", "substrate": "LiGaO2(100)"}, "interface": "In(101) on LiGaO₂(100) (β-NaFeO₂ structure)", "metal_structure": "body-centred tetragonal", "model": "A clean film on a clean face, at 0 K. It is strained to a common cell with at least six of its atoms to a layer, and never to a smaller one or a multiple of that, even where the two lattices match, so it usually meets the face at many different sites. The work of adhesion is the work to part them, or twice the metal's surface energy if that is less. The contact angle follows from it by the Young–Dupré equation.", "method": "r²SCAN+rVV10 with PAW, in the DFT code. The learned potential PET-MAD searched for the face's reconstruction and the film's placing, and DFT relaxed the lowest that it found, with the ceramic's lower half held and the film's outer layers rigid. There is no dipole correction. The search had left different reconstructions on the slab's top and its underside, and the film was laid on each. The first is the top's, and the second is the underside's, copied to the top. The work is counted from the more stable interface, which is the first, to the lower of the two bare slabs and of the two free films. The structures, the distances and the work before the sides relax are that interface's. The ceramic's surface energy is that of a slab with the lower of those two reconstructions on both sides, by r²SCAN+rVV10, with its own PAW datasets and a smooth cutoff centred on 540 eV. Each material's crystal, the ceramic's surface energy and the metal's were calculated once beforehand, and aren't among this design's timed runs. The crystals are from the DFT code, and a surface energy whose method isn't given above is from the DFT code.", "check_against_measurements": {"summary": "The work of adhesion was compared with published wetting, mostly read at second hand (Harding 1970, Ogino 1973, Li 1992, Gladkikh 2015, and others). Nearly all is of liquid drops, whose works were divided by 0.78, the median ratio of the liquids' measured tensions to the calculated surface energies. On 46 pairs, changes were 0.73 J/m² off, against 0.84 for predicting none, but changes of substrate alone were no better than predicting none, and Fe, Co and Ni on silica came out about 1 J/m² too low. So the least change is supported only for a change of metal. A single contact angle, fitted to all pairs, does better, at 0.60. Pairs that reacted in the laboratory were left out, though some are allowed here, such as Ti on MgO. The angle was not scored, and the height and the barrier are unchecked. Three pairs that were found later, on Y₂O₃ and BaTiO₃, were missed by 0.4 to 0.6 J/m², and leave those figures nearly as they are. Only 16 of the listed crystals were compared, so the rest are unchecked, as are films of Sb, Bi and compounds.", "properties": {"work of adhesion": {"bar": "missed, with an error in a change of 0.73 J/m² where at most 0.45 was allowed, and 73% of signs right where 80% were needed", "least_change_taken_as_resolved": "0.8 J/m²"}}, "failed": {"a work of adhesion's change between two substrates": "an error in a change of 0.68 J/m², against a bar of 0.45 and 0.60 for predicting no change"}}, "caution": "Some of these results are doubtful; see the notes after them.", "work_of_adhesion_J_per_m2": 0.59, "work_to_part_J_per_m2": 0.59, "work_to_part_before_sides_relax_J_per_m2": 2.0, "work_to_part_by_PET_MAD_J_per_m2": null, "given_back_as_sides_relax_J_per_m2": null, "contact_angle_degrees": 82, "metal_surface_energy_J_per_m2": 0.52, "ceramic_surface_energy_mean_of_both_faces_J_per_m2": 0.98, "first_layer_above_highest_ceramic_atom_angstrom": 2.36, "first_layer_to_nearest_ceramic_atom": {"In–O": {"least_angstrom": 2.13, "mean_angstrom": 2.92, "film_atoms": 10, "film_atoms_near_the_least": 5, "near_means_within_angstrom": 0.35}, "In–Ga": {"least_angstrom": 2.71, "mean_angstrom": 3.21, "film_atoms": 10, "film_atoms_near_the_least": 4, "near_means_within_angstrom": 0.35}, "In–Li": {"least_angstrom": 3.12, "mean_angstrom": 3.51, "film_atoms": 10, "film_atoms_near_the_least": 5, "near_means_within_angstrom": 0.35}}, "in_the_top_angstrom_of_a_cell_of_the_bare_face": "4 O, 2 Li and 2 Ga, for the reconstruction under the film", "area_angstrom2": 94.7, "film_principal_strains": [0.0569, -0.0566], "angle_as_laid_between_film_shortest_in_plane_bond_and_face_shortest_repeat_degrees": 90.0, "k_mesh": [4, 2, 1], "electron_barrier_with_HSE06_edges_eV": 1.59, "ceramic_HSE06_gap_on_its_mesh_eV": 5.14, "barrier_range_over_the_middle_atoms_eV": 1.44, "barrier_definition": "The bulk's HSE06 conduction edge, lined up on the electrostatic potential at the slab's middle atoms, less the slab's r²SCAN+rVV10 Fermi level. The range is the span of those atoms' line-ups. That span is between single sites of a thin, relaxed slab, and isn't the mean's error. In 173 test designs the innermost atoms alone moved the mean by at most about 0.25 eV.", "crystals": ["LiGaO₂ is indexed in Pna21, with a = 5.373 Å, b = 6.331 Å, c = 4.986 Å, as DFT relaxed it. It started from the Crystallography Open Database's entry 1526802, which PET-MAD relaxed first."], "structure_relaxed_by_PET_MAD": {"cell_angstrom": [[-6.331, 0.0, 0.0], [0.0, -14.959, 0.0], [0.0, 0.0, 30.727]], "elements": ["O", "O", "O", "Ga", "Ga", "Ga", "Li", "Li", "Li", "O", "O", "O", "O", "O", "O", "Li", "Li", "Li", "Ga", "Ga", "Ga", "O", "O", "O", "O", "O", "O", "Ga", "Ga", "Ga", "Li", "Li", "Li", "O", "O", "O", "O", "O", "O", "Li", "Li", "Li", "Ga", "Ga", "Ga", "O", "O", "O", "O", "O", "O", "Ga", "Ga", "Ga", "Li", "Li", "Li", "O", "O", "O", "O", "O", "O", "Li", "Li", "Li", "Ga", "Ga", "Ga", "O", "O", "O", "O", "O", "O", "Ga", "Ga", "Ga", "Li", "Li", "Li", "O", "O", "O", "O", "O", "O", "Li", "Li", "Li", "Ga", "Ga", "Ga", "O", "O", "O", "In", "In", "In", "In", "In", "In", "In", "In", "In", "In", "In", "In", "In", "In", "In", "In", "In", "In", "In", "In", "In", "In", "In", "In", "In", "In", "In", "In", "In", "In", "In", "In", "In", "In", "In", "In", "In", "In", "In", "In"], "positions_angstrom": [[-2.401, -9.33, 5.5], [-2.401, -4.344, 5.5], [-2.401, -14.317, 5.5], [-3.971, -9.922, 6.17], [-3.971, -4.935, 6.17], [-3.971, -14.908, 6.17], [-5.618, -7.458, 5.519], [-5.618, -2.471, 5.519], [-5.618, -12.444, 5.519], [-5.557, -9.304, 5.578], [-5.557, -4.318, 5.578], [-5.557, -14.29, 5.578], [-0.811, -6.788, 6.207], [-0.811, -1.802, 6.207], [-0.811, -11.774, 6.207], [-2.34, -12.456, 5.521], [-2.34, -7.469, 5.521], [-2.34, -2.483, 5.521], [-0.82, -9.976, 6.258], [-0.82, -4.99, 6.258], [-0.82, -0.004, 6.258], [-3.992, -6.787, 6.326], [-3.992, -1.801, 6.326], [-3.992, -11.774, 6.326], [-0.87, -9.395, 8.069], [-0.87, -4.408, 8.069], [-0.87, -14.381, 8.069], [-3.97, -7.396, 8.057], [-3.97, -2.41, 8.057], [-3.97, -12.382, 8.057], [-0.788, -7.427, 7.984], [-0.788, -2.441, 7.984], [-0.788, -12.414, 7.984], [-3.9, -9.294, 8.064], [-3.9, -4.308, 8.064], [-3.9, -14.28, 8.064], [-2.444, -6.808, 8.901], [-2.444, -1.822, 8.901], [-2.444, -11.794, 8.901], [-5.544, -9.922, 8.96], [-5.544, -4.936, 8.96], [-5.544, -14.909, 8.96], [-2.368, -9.943, 8.968], [-2.368, -4.957, 8.968], [-2.368, -14.93, 8.968], [-5.466, -6.9, 9.004], [-5.466, -1.914, 9.004], [-5.466, -11.886, 9.004], [-2.369, -9.4, 10.731], [-2.37, -4.401, 10.722], [-2.36, -14.373, 10.73], [-5.556, -7.448, 10.762], [-5.555, -2.45, 10.76], [-5.548, -12.42, 10.772], [-2.411, -7.427, 10.766], [-2.406, -2.429, 10.753], [-2.404, -12.405, 10.766], [-5.627, -9.305, 10.852], [-5.63, -4.306, 10.846], [-5.619, -14.275, 10.863], [-0.751, -6.8, 11.583], [-0.749, -1.806, 11.584], [-0.746, -11.787, 11.603], [-3.971, -9.921, 11.701], [-3.972, -4.959, 11.647], [-3.961, -14.895, 11.692], [-0.846, -9.935, 11.636], [-0.85, -4.95, 11.619], [-0.84, -14.914, 11.638], [-4.065, -6.925, 11.735], [-4.054, -1.896, 11.711], [-4.053, -11.908, 11.767], [-0.899, -9.374, 13.398], [-0.905, -4.386, 13.383], [-0.895, -14.382, 13.414], [-4.019, -7.416, 13.523], [-4.02, -2.457, 13.463], [-4.024, -12.431, 13.541], [-0.821, -7.404, 13.482], [-0.81, -2.442, 13.452], [-0.816, -12.41, 13.491], [-3.898, -9.274, 13.635], [-3.904, -4.308, 13.518], [-3.865, -14.285, 13.673], [-2.474, -6.762, 14.294], [-2.483, -1.841, 14.328], [-2.499, -11.744, 14.39], [-5.585, -9.978, 14.168], [-5.579, -4.981, 14.048], [-5.572, -0.062, 14.18], [-2.341, -9.849, 14.475], [-2.372, -4.9, 14.405], [-2.316, 0.02, 14.492], [-5.534, -6.833, 14.397], [-5.524, -1.954, 14.378], [-5.541, -11.869, 14.41], [-7.402, -14.909, 16.987], [-10.574, -14.911, 17.398], [-8.744, -17.913, 16.492], [-11.89, -17.473, 16.466], [-8.983, -21.2, 16.913], [-7.896, -24.094, 16.994], [-5.686, -21.848, 16.526], [-11.011, -24.495, 17.532], [-8.839, -27.146, 16.683], [-5.684, -27.161, 16.53], [-11.469, -16.986, 19.896], [-8.303, -16.966, 19.524], [-6.162, -19.738, 18.653], [-9.391, -19.871, 19.801], [-7.733, -22.686, 19.795], [-5.844, -25.952, 19.907], [-10.971, -22.6, 19.966], [-8.917, -25.729, 19.698], [-7.107, -28.898, 19.811], [-10.251, -28.621, 20.03], [-11.752, -14.675, 22.527], [-8.586, -14.675, 22.527], [-6.686, -17.667, 22.527], [-9.852, -17.667, 22.527], [-7.953, -20.659, 22.527], [-6.053, -23.65, 22.527], [-11.118, -20.659, 22.527], [-9.219, -23.65, 22.527], [-7.32, -26.642, 22.527], [-10.485, -26.642, 22.527], [-6.877, -15.866, 25.227], [-10.043, -15.866, 25.227], [-8.143, -18.858, 25.227], [-11.309, -18.858, 25.227], [-9.41, -21.85, 25.227], [-7.51, -24.842, 25.227], [-6.244, -21.85, 25.227], [-10.676, -24.842, 25.227], [-8.776, -27.833, 25.227], [-5.611, -27.833, 25.227]]}, "structure_relaxed_by_DFT": {"cell_angstrom": [[-6.331, 0.0, 0.0], [0.0, -14.959, 0.0], [0.0, 0.0, 30.727]], "elements": ["O", "O", "O", "Ga", "Ga", "Ga", "Li", "Li", "Li", "O", "O", "O", "O", "O", "O", "Li", "Li", "Li", "Ga", "Ga", "Ga", "O", "O", "O", "O", "O", "O", "Ga", "Ga", "Ga", "Li", "Li", "Li", "O", "O", "O", "O", "O", "O", "Li", "Li", "Li", "Ga", "Ga", "Ga", "O", "O", "O", "O", "O", "O", "Ga", "Ga", "Ga", "Li", "Li", "Li", "O", "O", "O", "O", "O", "O", "Li", "Li", "Li", "Ga", "Ga", "Ga", "O", "O", "O", "O", "O", "O", "Ga", "Ga", "Ga", "Li", "Li", "Li", "O", "O", "O", "O", "O", "O", "Li", "Li", "Li", "Ga", "Ga", "Ga", "O", "O", "O", "In", "In", "In", "In", "In", "In", "In", "In", "In", "In", "In", "In", "In", "In", "In", "In", "In", "In", "In", "In", "In", "In", "In", "In", "In", "In", "In", "In", "In", "In", "In", "In", "In", "In", "In", "In", "In", "In", "In", "In"], "positions_angstrom": [[-2.401, -9.33, 5.5], [-2.401, -4.344, 5.5], [-2.401, -14.317, 5.5], [-3.971, -9.922, 6.17], [-3.971, -4.935, 6.17], [-3.971, -14.908, 6.17], [-5.618, -7.458, 5.519], [-5.618, -2.471, 5.519], [-5.618, -12.444, 5.519], [-5.557, -9.304, 5.578], [-5.557, -4.318, 5.578], [-5.557, -14.29, 5.578], [-0.811, -6.788, 6.207], [-0.811, -1.802, 6.207], [-0.811, -11.774, 6.207], [-2.34, -12.456, 5.521], [-2.34, -7.469, 5.521], [-2.34, -2.483, 5.521], [-0.82, -9.976, 6.258], [-0.82, -4.99, 6.258], [-0.82, -0.004, 6.258], [-3.992, -6.787, 6.326], [-3.992, -1.801, 6.326], [-3.992, -11.774, 6.326], [-0.87, -9.395, 8.069], [-0.87, -4.408, 8.069], [-0.87, -14.381, 8.069], [-3.97, -7.396, 8.057], [-3.97, -2.41, 8.057], [-3.97, -12.382, 8.057], [-0.788, -7.427, 7.984], [-0.788, -2.441, 7.984], [-0.788, -12.414, 7.984], [-3.9, -9.294, 8.064], [-3.9, -4.308, 8.064], [-3.9, -14.28, 8.064], [-2.444, -6.808, 8.901], [-2.444, -1.822, 8.901], [-2.444, -11.794, 8.901], [-5.544, -9.922, 8.96], [-5.544, -4.936, 8.96], [-5.544, -14.909, 8.96], [-2.368, -9.943, 8.968], [-2.368, -4.957, 8.968], [-2.368, -14.93, 8.968], [-5.466, -6.9, 9.004], [-5.466, -1.914, 9.004], [-5.466, -11.886, 9.004], [-2.366, -9.39, 10.721], [-2.37, -4.395, 10.714], [-2.359, -14.36, 10.715], [-5.554, -7.449, 10.767], [-5.557, -2.453, 10.758], [-5.544, -12.416, 10.776], [-2.416, -7.425, 10.783], [-2.408, -2.43, 10.759], [-2.407, -12.4, 10.777], [-5.628, -9.305, 10.837], [-5.637, -4.307, 10.834], [-5.618, -14.271, 10.841], [-0.753, -6.797, 11.571], [-0.755, -1.798, 11.558], [-0.75, -11.781, 11.584], [-3.965, -9.909, 11.709], [-3.975, -4.955, 11.651], [-3.956, -14.882, 11.692], [-0.846, -9.931, 11.636], [-0.855, -4.95, 11.625], [-0.84, -14.907, 11.625], [-4.068, -6.913, 11.728], [-4.053, -1.884, 11.68], [-4.049, -11.893, 11.752], [-0.882, -9.368, 13.387], [-0.903, -4.37, 13.374], [-0.88, -14.358, 13.38], [-3.997, -7.411, 13.521], [-4.013, -2.448, 13.434], [-4.008, -12.42, 13.531], [-0.811, -7.398, 13.478], [-0.806, -2.428, 13.417], [-0.82, -12.393, 13.476], [-3.875, -9.268, 13.614], [-3.9, -4.298, 13.497], [-3.843, -14.275, 13.647], [-2.449, -6.734, 14.254], [-2.467, -1.828, 14.269], [-2.485, -11.734, 14.374], [-5.568, -9.966, 14.16], [-5.576, -4.971, 14.043], [-5.56, -0.025, 14.153], [-2.322, -9.831, 14.492], [-2.373, -4.882, 14.417], [-2.29, 0.043, 14.489], [-5.518, -6.832, 14.389], [-5.521, -1.915, 14.327], [-5.534, -11.861, 14.384], [-7.367, -14.874, 16.939], [-10.551, -14.975, 17.412], [-8.741, -17.824, 16.422], [-11.908, -17.479, 16.402], [-8.928, -21.158, 17.006], [-7.917, -24.062, 17.001], [-5.63, -21.825, 16.52], [-11.057, -24.5, 17.567], [-8.869, -27.105, 16.702], [-5.688, -27.169, 16.505], [-11.455, -16.853, 19.834], [-8.259, -16.936, 19.454], [-6.102, -19.642, 18.624], [-9.408, -19.775, 19.729], [-7.747, -22.561, 19.759], [-5.879, -26.005, 19.808], [-11.018, -22.522, 19.877], [-8.925, -25.617, 19.643], [-7.114, -28.868, 19.73], [-10.226, -28.503, 19.914], [-11.778, -14.709, 22.363], [-8.613, -14.709, 22.363], [-6.713, -17.701, 22.363], [-9.879, -17.701, 22.363], [-7.98, -20.693, 22.363], [-6.08, -23.685, 22.363], [-11.145, -20.693, 22.363], [-9.246, -23.685, 22.363], [-7.346, -26.676, 22.363], [-10.512, -26.676, 22.363], [-6.904, -15.9, 25.062], [-10.07, -15.9, 25.062], [-8.17, -18.892, 25.062], [-11.336, -18.892, 25.062], [-9.436, -21.884, 25.062], [-7.537, -24.876, 25.062], [-6.271, -21.884, 25.062], [-10.703, -24.876, 25.062], [-8.803, -27.868, 25.062], [-5.638, -27.868, 25.062]]}, "notes_on_the_results": {"warnings": ["The first layer's atoms have moved sideways against one another by 0.5 Å in rms, so that layer has turned or rearranged under the rest of the film, and the results are for that structure.", "The film lies on a reconstruction that, when bare, is 0.67 J/m² above the other. The work to part assumes that the face has time to rebuild as it's bared, and would be 1.26 J/m² if it hadn't. A film that is laid cold may stay on the lower reconstruction, where it takes 0.46 J/m² to part.", "The face's reconstructions come from short searches, so the film or the bare face may prefer yet another."], "why_null": "work_to_part_by_PET_MAD_J_per_m2 and given_back_as_sides_relax_J_per_m2 weren't calculated for the slabs that give the work to part."}, "run_times": ["search of a film's placings with PET-MAD (136 atoms): 97 s on 16 vCPUs (AMD EPYC).", "r²SCAN+rVV10 relaxation of a slab, 5 runs (40 to 136 atoms): 71 to 412 s each on 16 vCPUs (AMD EPYC).", "r²SCAN+rVV10 single point of a bare slab, 2 runs (96 atoms): 42 to 61 s each on 16 vCPUs (Intel Xeon).", "r²SCAN+rVV10 single point of a bare film in the DFT code, 2 runs (40 atoms): 31 to 41 s each on 16 vCPUs (Intel Xeon).", "r²SCAN+rVV10 single point of a joined cell, 2 runs (136 atoms): 61 to 67 s each on 16 vCPUs (AMD EPYC).", "r²SCAN+rVV10 single point of a crystal (16 atoms): 12 s on 16 vCPUs (Intel Xeon).", "HSE06 single point of a crystal (16 atoms): 16 s on 16 vCPUs (AMD EPYC).", "search of a film's placings with PET-MAD (136 atoms): 94 s on 16 vCPUs (AMD EPYC).", "r²SCAN+rVV10 relaxation of a joined cell (136 atoms): 385 s on 16 vCPUs (AMD EPYC).", "r²SCAN+rVV10 relaxation of a bare slab, 2 runs (96 atoms): 195 to 198 s each on 16 vCPUs (Intel Xeon).", "r²SCAN+rVV10 relaxation of a bare film in the DFT code, 2 runs (40 atoms): 160 to 233 s each on 16 vCPUs (Intel Xeon)."]}